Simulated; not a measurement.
{"formula": "KSrVO4", "space_group": "P2_12_12_1", "property": "refractive index and optical absorption", "method": {"name": "r²SCAN by independent particles, moved to HSE06's gap, without excitons, local fields, phonons or spin–orbit coupling", "program": "dft", "known_error": "In our tests on 54 crystals with direct gaps over 1.2 eV, it missed the refractive index measured below the gap by 3% on average, while Abbe numbers were about a quarter too high, and absorption near the edge was often only half the measured."}, "notes": ["The onsets share the error of HSE06's gap. In our tests on 35 oxides of early transition metals to which it gave over 4 eV, HSE06's gap was always wider than the measured one, mostly an edge of absorption, by 1.0 eV on average.", "Coordinates of k are in the reciprocal axes of the conventional cell.", "The remaining notes are on the crystal's structure and ground state.", "In a chromate or an alkali metal's vanadate, the gap in r²SCAN can be too wide, as four were by 15 to 23% in our tests."], "values": {"refractive_index_at_long_wavelengths": 1.84, "electronic_permittivity": 3.4, "refractive_index_at_589_nm": 1.88, "birefringence_at_long_wavelengths": 0.004, "birefringence_at_589_nm": 0.006, "abbe_number": 33, "onset_of_direct_absorption_at_1_per_μm_eV": 5.52, "onset_above_band_gap_eV": 0.01, "onset_of_direct_absorption_at_10_per_μm_eV": 5.65, "direct_absorption_at_589_nm_per_μm": 0, "efficiency_of_an_ideal_solar_cell_0.5_μm_thick_by_direct_absorption_percent": 0.0}, "structure": {"cell": {"a": 5.829, "b": 7.445, "c": 9.942}, "sites": [["K", "4a", 0.0165, 0.0926, 0.4224], ["Sr", "4a", 0.0208, 0.2505, 0.8013], ["V", "4a", 0.0157, 0.5253, 0.4161], ["O", "4a", 0.0066, 0.4299, 0.5732], ["O", "4a", 0.0684, 0.7477, 0.4367], ["O", "4a", 0.2362, 0.9843, 0.1687], ["O", "4a", 0.2439, 0.443, 0.3276]], "relaxed_in": "r²SCAN", "starting_structure": "a measured one from the Crystallography Open Database"}, "ground_state": {"method": "r²SCAN", "program": "dft", "energy_above_hull_meV_per_atom": 0, "magnetic_order": "none"}, "notes_on_the_results": {"notes": ["Every transition is moved up by 1.24 eV, which makes the least direct gap 5.52 eV, as in HSE06. That is also its band gap, to within 0.02 eV.", "The transition across r²SCAN's least direct gap, at a point near k = (0, 0.17, 0), is weak: its Kane energy 2|p|²/m is 0.34 eV, as a mean over polarisations (1.0 along a, 0.00 along b and 0.02 along c). That is summed over the 2 transitions within about 0.03 eV of the lowest. The first transition at that point whose mean Kane energy is 1 eV or more lies 0.24 eV higher.", "Some polarisation reaches 1 per μm at 5.52 eV, and at 5.60 eV all of them do, a spread of 0.08 eV. By axis, it is first reached at 5.52 eV along a, 5.60 eV along b and 5.58 eV along c.", "Up to 13 eV, the mean ε₂, smoothed by 0.1 eV, has peaks of 4.8 at 6.0 eV, 4.0 at 7.5 eV and 5.1 at 8.5 eV."]}, "run_times": {"this_property": ["HSE06 single point with band energies (28 atoms, 18 k-points, bands at 9 k-points): 44 s on 16 vCPUs (AMD EPYC).", "r²SCAN single point with independent-particle optics (28 atoms, 54 k-points, 242 bands, k·p interpolation between the k-points): 2.8 min on 4 vCPUs (AMD EPYC).", "r²SCAN single point with independent-particle optics (28 atoms, 54 k-points, 1 k-point for the optics, 91 empty bands): 87 s on 4 vCPUs (AMD EPYC).", "Together these used 29 vCPU-minutes."]}}